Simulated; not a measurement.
{"material": "amorphous WO₃", "defect": "As in place of W", "method": "These results are calculated by density functional theory, in the hybrid HSE06 unless a key names another functional. The film is modelled by 6 periodic cells, with no surface, which were chosen from 7 for a low energy and a wide gap. First the learned potential PET-MAD-S 1.6 quenched them from the melt at about 70 K/ps, with springs to keep hot anions from pairing. r²SCAN then aged each by keeping whichever of over 100 local disturbances lowered it, and r²SCAN+rVV10 relaxed it to zero stress. Plain r²SCAN then relaxed its atoms once more. Each site is a random W atom of a cell. The film only relaxes about the defect, and isn't melted or annealed with it, so an impurity that was there during growth may be bonded otherwise. Our plane-wave PAW DFT code relaxed each charge at fixed volume and spin, first in r²SCAN (500 eV) from distorted starts and from the neighbouring charges' structures, and then in HSE06 (450 eV) from the best of those, at Γ. Spin–orbit coupling and zero-point motion are left out. Charged cells have Kumagai and Oba's correction, and vertical levels that of Gake et al., both in our own code, with the film's dielectric constants from perturbation theory in r²SCAN, at Γ in one to three of its cells.", "known_error": "In our tests, mostly on vacancies, H and main-group guests in oxides and nitrides, a site's thermodynamic level in HSE06 moved by 0.05 eV in VASP at the same structures (root mean square), by 0.2 in a cell four times as large, and by 0.2 with 60% more starts, which moved a mean of six sites by 0.1. Most hardly moved, and a few by 1 eV or more. Those starts moved HSE06's vertical levels by 0.4 eV, and formation energies in both HSE06 and r²SCAN by 0.2, apart from two sites in Si₃N₄. Where we compared them, HSE06's gaps of such cells lay from about 1.5 eV under measured ones (SiO₂ and AlN) to about 1 over (Nb₂O₅), so whether a level near an edge is in a real film's gap isn't settled.", "check_against_measurements": "In HSE06, eleven vertical levels in amorphous oxides were 0.9 eV from measured absorption, photoemission and detrapping energies (root mean square), which misses our bar of 0.6, though an absorption also has the attraction that these leave out. The error in a change was 1.2 eV, against 2.1 for predicting none. HSE06's thermodynamic levels in two silicate glasses failed against redox potentials in melts: under 80% of pairs were in order, and changes were worse than predicting none. A melt compensates each charge and these cells don't, and the errors follow the defect's charge, by about 1 eV for each unit.", "definitions": "A level is the Fermi level at which two relaxed charges are equal in energy, whatever barrier lies between them. A vertical level keeps the atoms of its first charge, and has no attraction between electron and hole. Each method's edges are its own highest filled and lowest empty levels of the same cell with nothing added. They can be tail states, and they and the film's own traps can lie on the miscoordinated atoms that a fast quench leaves. U is the level at which a charge gains an electron less that at which it loses one. It is given only at sites where every carrier is on or beside the defect, and the spin on the As changes in both steps with no bond between anions made or broken, so its mean needn't be the difference of the mean levels. A carrier counts as spread if under about half of it lies in a sphere of 15 atoms' volume. So small a cell can't hold a shallow, hydrogen-like state. A state with no unpaired electron is spin-restricted. Each method has its own state of each charge, which is the lowest that it found, except that one with a spread carrier has to be 0.7 eV lower to count, and one with a carrier trapped elsewhere 0.5 eV. Charges that weren't tried can be lower, as the film itself can trap further carriers. A bond is any contact within 0.45 Å of the covalent radii's sum that no third atom bridges at over 80°. Formation energies have the Fermi level at the method's own valence edge, and exchange atoms with black As and bcc W. They leave out what the glass itself gained, where undoing the defect shows a gain. If the As held all the change, its formal valence would be the charge plus 6. An atom's spin or share is that in its Voronoi cell.", "charges_tried": ["0", "−1", "−2", "−3"], "site": "4 of 6", "place_angstrom": [0.28, 10.89, 12.04], "bonds_of_the_W_that_was_there_in_r2scan": "O at 1.75, O at 1.83, O at 1.84, O at 1.91, O at 1.93, O at 2.67 Å", "the_host_cells_atoms_by_number_of_bonds_in_r2scan": {"O": {"1": 19, "2": 57, "3": 5}, "W": {"4": 2, "5": 10, "6": 15}}, "structure_before_relaxing_made_from_the_r2scan_host": {"lattice_angstrom": [[11.431, 1.325, -2.055], [1.124, 13.928, 0.415], [-1.978, 0.511, 13.514]], "positions_angstrom": {"O1": [3.2, 6.25, 3.5], "O2": [7.05, 8.84, 0.23], "O3": [9.49, 2.51, 4.41], "O4": [0.54, 2.2, 6.27], "O5": [6.34, 2.39, -1.17], "O6": [10.69, 13.88, 4.27], "O7": [8.64, 14.05, 0.04], "O8": [5.62, 5.25, 11.25], "O9": [0.98, 9.41, 4.62], "O10": [8.27, 1.35, 2.01], "O11": [3.56, 6.27, 8.43], "O12": [8.55, 11.13, 5.32], "O13": [7.26, 13.14, 9.06], "O14": [10.4, 10.38, 7.37], "O15": [6.37, 2.67, 10.23], "O16": [5.33, 1.61, 7.97], "O17": [4.33, 9.61, 0.04], "O18": [4.48, 1.86, 2.09], "O19": [3.82, 9.11, 11.07], "O20": [3.67, 11.25, 3.36], "O21": [5.76, 5.22, 2.84], "O22": [-1.03, 11.6, 11.12], "O23": [11.24, 13.14, 6.63], "O24": [1.69, 2.3, 2.77], "O25": [0.17, 7.89, 0.88], "O26": [0.58, 6.69, 4.61], "O27": [1.44, 10.35, 10.63], "O28": [2.45, 7.39, 6.14], "O29": [1.41, 13.64, 7.34], "O30": [6.01, 12.01, 4.44], "O31": [4.66, 12.46, 0.79], "O32": [6.53, 11.62, 7.15], "O33": [4.87, 10.56, 9.06], "O34": [4.22, 13.76, 3.25], "O35": [3.7, 3.9, 9.62], "O36": [6.01, 10.63, 2.2], "O37": [5.68, 4.47, 7.84], "O38": [2.9, 1.15, 5.2], "O39": [2.17, 9.23, 2.4], "O40": [11.5, 11.4, 4.9], "O41": [1.48, 4.35, 5.12], "O42": [3.83, 5.21, 6.0], "O43": [-1.5, 8.32, 5.34], "O44": [10.07, 16.51, 0.05], "O45": [10.23, 1.67, 7.07], "O46": [4.93, 12.65, 12.96], "O47": [3.14, -0.08, 7.71], "O48": [6.78, 2.59, 3.75], "O49": [1.82, 11.63, 5.4], "O50": [3.94, 4.29, 1.57], "O51": [3.28, 2.9, 7.21], "O52": [2.55, 8.77, 8.72], "O53": [7.66, 11.94, 13.48], "O54": [3.45, 11.89, 10.87], "O55": [3.1, 14.53, 11.92], "O56": [1.32, 12.4, 12.23], "O57": [5.68, 14.54, 10.8], "O58": [2.41, 15.31, 9.29], "O59": [2.36, 11.25, 8.11], "O60": [0.99, 11.76, 2.71], "O61": [1.59, 10.38, 0.25], "O62": [7.95, 1.19, 8.62], "O63": [6.45, 11.77, 10.97], "O64": [7.92, 1.33, 5.91], "O65": [0.25, 7.52, 7.42], "O66": [6.55, 3.11, 1.23], "O67": [6.94, -0.07, 11.0], "O68": [8.9, 12.85, 7.01], "O69": [6.73, 13.31, 2.24], "O70": [5.19, 7.74, 2.18], "O71": [1.44, 5.14, 7.63], "O72": [2.03, 8.49, -1.16], "O73": [3.29, 6.58, 13.56], "O74": [4.15, 3.15, 4.1], "O75": [2.82, 6.93, 0.98], "O76": [1.2, 6.7, 9.9], "O77": [-1.05, 4.84, 6.06], "O78": [6.34, 14.09, 6.29], "O79": [-0.59, 3.18, 8.2], "O80": [7.76, 10.2, 9.12], "O81": [8.13, 13.72, 4.56], "W82": [-0.1, 1.39, 7.91], "W83": [6.54, 11.37, 9.06], "W84": [9.46, 15.22, 4.28], "W85": [5.48, 3.41, 2.76], "W86": [1.13, 11.89, 7.05], "W87": [3.16, 12.92, 12.4], "W88": [1.75, 8.44, 0.72], "W89": [5.01, 3.72, 10.87], "W90": [3.12, 1.65, 3.37], "W91": [6.05, 0.86, 9.54], "W92": [7.59, 1.82, 0.3], "W93": [2.4, 5.95, 5.01], "W94": [10.13, 11.55, 6.18], "W95": [0.15, 8.14, 5.63], "W96": [5.65, 9.17, 1.14], "W97": [1.84, 7.11, 8.4], "W98": [6.77, 12.91, 12.43], "W99": [3.19, 10.18, 9.94], "W100": [3.9, 1.12, 6.79], "W101": [1.99, 10.71, 3.57], "W102": [5.31, 12.41, 2.5], "W103": [9.91, 14.45, 7.63], "W104": [0.3, 4.03, 6.68], "W105": [4.0, 4.58, 7.75], "W106": [4.41, 6.02, 1.5], "W107": [7.2, 12.54, 5.62], "As108": [0.28, 10.89, 12.04]}}, "gap_in_hse06_ev": 3.85, "gap_in_r2scan_ev": 2.79, "levels": [{"charges": "0/−1", "above_valence_edge_in_hse06_ev": 1.41, "below_conduction_edge_in_hse06_ev": 2.45, "above_valence_edge_in_r2scan_ev": 0.64, "notes_on_hse06": ["Here the spin changes on the atoms beside the As, and hardly on the As itself."]}, {"charges": "−1/−2", "above_valence_edge_in_hse06_ev": 4.02, "below_conduction_edge_in_hse06_ev": -0.16, "above_valence_edge_in_r2scan_ev": 3.14, "notes_on_hse06": ["Here it lies above the conduction edge, so charge −2 is at best metastable."]}, {"charges": "−2/−3", "above_valence_edge_in_hse06_ev": 2.54, "below_conduction_edge_in_hse06_ev": 1.31, "above_valence_edge_in_r2scan_ev": 1.88}, {"charges": "−1/−3", "above_valence_edge_in_hse06_ev": 3.28, "below_conduction_edge_in_hse06_ev": 0.57, "above_valence_edge_in_r2scan_ev": 2.51}], "vertical_levels": [{"from_charge": "0", "to_charge": "−1", "above_valence_edge_in_hse06_ev": 3.57, "below_conduction_edge_in_hse06_ev": 0.28}, {"from_charge": "−2", "to_charge": "−1", "above_valence_edge_in_hse06_ev": 2.31, "below_conduction_edge_in_hse06_ev": 1.55}, {"from_charge": "−3", "to_charge": "−2", "above_valence_edge_in_hse06_ev": 0.97, "below_conduction_edge_in_hse06_ev": 2.89}], "u_by_charge_in_hse06_ev": {"−2": -1.47}, "gained_by_the_glass_itself_in_hse06_ev": 0.05, "states_in_hse06": [{"charge": "0", "unpaired_electrons": 1, "carriers": "on or beside the defect", "lowest_of_the_charges_tried_at_fermi_levels": "below 1.41 eV", "formation_energy_in_r2scan_ev": 5.66, "bonds_of_the_added_As": "O at 1.68, O at 1.68, O at 1.74, O at 1.78, O at 1.91 Å", "atoms_with_most_spin": [{"atom": "O61", "spin": 0.61, "from_the_added_atom_angstrom": 1.9, "bonds": "As at 1.91, W at 1.98 Å"}, {"atom": "O72", "spin": 0.45, "from_the_added_atom_angstrom": 1.8, "bonds": "As at 1.78, W at 2.03 Å"}], "other_minima": [{"uncorrected_energy_over_this_in_hse06_ev": 0.6, "unpaired_electrons": 1}], "unpaired_electrons_tried_in_either_method": [1], "starts": {"HSE06": 4, "r²SCAN": 16}, "largest_force_ev_per_angstrom": 0.041, "relaxed_positions_of_atoms_that_moved_over_0.15_angstrom": {"O1": [3.07, 6.3, 3.45], "O2": [7.96, 8.51, 1.37], "O5": [6.51, 2.59, -1.18], "O8": [5.94, 5.3, 11.15], "O9": [0.95, 9.43, 4.47], "O11": [3.41, 6.23, 8.32], "O17": [5.85, 9.76, 0.02], "O19": [3.67, 8.79, 10.91], "O20": [3.69, 11.07, 3.49], "O22": [-0.57, 11.85, 11.1], "O24": [1.7, 2.13, 2.74], "O25": [0.23, 7.54, 1.03], "O27": [1.32, 10.17, 10.43], "O28": [2.32, 7.4, 6.06], "O30": [5.98, 12.02, 4.7], "O31": [4.75, 12.03, 1.08], "O32": [6.59, 11.58, 7.31], "O34": [4.32, 13.66, 3.33], "O35": [3.96, 4.0, 9.55], "O36": [6.29, 10.49, 2.7], "O37": [5.74, 4.66, 7.59], "O39": [2.0, 9.42, 2.15], "O41": [1.36, 4.35, 5.0], "O42": [3.71, 5.23, 5.91], "O43": [-1.55, 8.44, 5.25], "O44": [10.15, 16.56, 0.24], "O52": [2.46, 8.7, 8.56], "O53": [7.59, 12.06, 13.55], "O54": [3.38, 11.51, 11.01], "O55": [2.45, 13.76, 12.18], "O56": [1.47, 11.23, 12.87], "O60": [1.14, 11.98, 2.7], "O61": [1.02, 9.91, -0.32], "O64": [8.06, 1.22, 5.93], "O65": [0.11, 7.57, 7.32], "O68": [9.0, 12.78, 7.15], "O69": [6.79, 13.16, 2.34], "O71": [1.2, 5.2, 7.46], "O73": [3.44, 6.53, 13.59], "O75": [2.97, 7.06, 0.87], "O76": [1.07, 6.7, 9.78], "O77": [-1.23, 4.6, 5.87], "O78": [6.41, 14.07, 6.48], "O80": [7.71, 10.18, 9.33], "O81": [8.15, 13.66, 4.7], "W83": [6.5, 11.33, 9.21], "W87": [3.12, 12.3, 12.67], "W89": [5.22, 3.81, 10.83], "W96": [6.38, 9.07, 1.54], "W97": [1.69, 7.06, 8.27], "W99": [3.14, 9.98, 9.87], "W102": [5.43, 12.25, 2.73], "W103": [10.03, 14.4, 7.74], "W104": [0.19, 3.98, 6.52], "W107": [7.24, 12.53, 5.8], "As108": [0.34, 10.61, 11.8]}}, {"charge": "−1", "unpaired_electrons": 0, "lowest_of_the_charges_tried_at_fermi_levels": "above 1.41 eV and below 3.28 eV", "formation_energy_in_r2scan_ev": 6.31, "correction_included_in_hse06_ev": 0.08, "bonds_of_the_added_As": "O at 1.69, O at 1.72, O at 1.75, O at 1.79, O at 1.82 Å", "other_minima": [{"uncorrected_energy_over_this_in_hse06_ev": 0.26, "unpaired_electrons": 0}], "unpaired_electrons_tried_in_either_method": [0], "starts": {"HSE06": 3, "r²SCAN": 14}, "largest_force_ev_per_angstrom": 0.019, "relaxed_positions_of_atoms_that_moved_over_0.15_angstrom": {"O2": [7.85, 8.61, 1.14], "O5": [6.46, 2.51, -1.17], "O8": [5.86, 5.27, 11.2], "O11": [3.43, 6.25, 8.35], "O17": [5.58, 9.79, 0.0], "O19": [3.59, 8.91, 10.96], "O20": [3.67, 11.12, 3.45], "O22": [-0.68, 11.78, 11.05], "O25": [0.22, 7.63, 0.71], "O27": [1.35, 10.39, 10.44], "O30": [5.98, 11.99, 4.67], "O31": [4.77, 12.16, 1.05], "O32": [6.58, 11.56, 7.3], "O34": [4.32, 13.69, 3.35], "O35": [3.87, 3.99, 9.58], "O36": [6.25, 10.53, 2.61], "O37": [5.71, 4.62, 7.67], "O39": [2.0, 9.38, 2.2], "O44": [10.14, 16.52, 0.22], "O52": [2.44, 8.73, 8.6], "O54": [3.46, 11.65, 10.97], "O55": [2.81, 14.03, 12.17], "O56": [1.42, 11.72, 12.67], "O60": [1.11, 11.94, 2.68], "O61": [1.14, 10.07, -0.23], "O64": [8.05, 1.2, 5.92], "O65": [0.12, 7.55, 7.33], "O68": [8.97, 12.77, 7.13], "O69": [6.8, 13.21, 2.38], "O71": [1.24, 5.18, 7.51], "O72": [2.55, 8.49, -1.16], "O75": [2.92, 7.04, 0.91], "O76": [1.07, 6.69, 9.79], "O77": [-1.21, 4.64, 5.92], "O78": [6.38, 14.05, 6.46], "O80": [7.69, 10.11, 9.28], "W83": [6.51, 11.29, 9.19], "W87": [3.17, 12.45, 12.61], "W89": [5.15, 3.78, 10.85], "W96": [6.27, 9.12, 1.46], "W97": [1.71, 7.09, 8.29], "W99": [3.08, 10.09, 9.89], "W102": [5.42, 12.3, 2.71], "W103": [10.0, 14.37, 7.76], "W104": [0.2, 3.98, 6.58], "W107": [7.23, 12.52, 5.79], "As108": [0.32, 10.67, 11.91]}}, {"charge": "−2", "unpaired_electrons": 1, "carriers": "on or beside the defect", "formation_energy_in_r2scan_ev": 9.45, "correction_included_in_hse06_ev": 0.19, "bonds_of_the_added_As": "O at 1.74, O at 1.82, O at 1.87, O at 1.88, O at 1.93 Å", "atoms_with_most_spin": [{"atom": "As108", "spin": 0.33}, {"atom": "W88", "spin": 0.12, "from_the_added_atom_angstrom": 2.8, "bonds": "O at 1.68, O at 1.88, O at 1.91, O at 1.91, O at 1.96 Å"}], "other_minima": [{"uncorrected_energy_over_this_in_hse06_ev": -0.42, "unpaired_electrons": 1, "carriers": "some trapped elsewhere in the film"}], "unpaired_electrons_tried_in_either_method": [1], "starts": {"HSE06": 2, "r²SCAN": 16}, "largest_force_ev_per_angstrom": 0.036, "relaxed_positions_of_atoms_that_moved_over_0.15_angstrom": {"O2": [7.93, 8.56, 1.25], "O3": [9.53, 2.61, 4.28], "O5": [6.43, 2.52, -1.18], "O8": [5.84, 5.26, 11.19], "O9": [0.91, 9.44, 4.48], "O10": [8.11, 1.29, 2.05], "O11": [3.43, 6.19, 8.33], "O12": [8.57, 11.08, 5.47], "O17": [5.71, 9.73, 0.0], "O19": [3.64, 8.84, 10.91], "O20": [3.69, 11.06, 3.48], "O22": [-0.46, 12.12, 11.07], "O23": [11.26, 13.16, 6.48], "O24": [1.72, 2.16, 2.77], "O25": [0.22, 7.46, 0.71], "O27": [1.36, 10.25, 10.35], "O30": [5.96, 12.0, 4.67], "O31": [4.69, 12.03, 1.06], "O32": [6.6, 11.57, 7.29], "O35": [3.89, 3.95, 9.56], "O36": [6.28, 10.5, 2.64], "O37": [5.73, 4.59, 7.64], "O39": [2.02, 9.34, 2.19], "O41": [1.41, 4.35, 4.94], "O44": [10.1, 16.49, 0.22], "O45": [10.22, 1.82, 7.02], "O52": [2.5, 8.68, 8.53], "O53": [7.52, 12.0, 13.56], "O54": [3.43, 11.58, 10.95], "O55": [2.48, 13.82, 12.16], "O56": [1.42, 11.33, 12.68], "O60": [1.15, 11.91, 2.63], "O61": [1.02, 9.95, -0.23], "O64": [8.08, 1.21, 5.82], "O65": [0.12, 7.57, 7.32], "O68": [9.02, 12.81, 7.19], "O69": [6.73, 13.17, 2.32], "O70": [5.33, 7.73, 2.21], "O71": [1.23, 5.22, 7.37], "O72": [2.5, 8.27, -1.1], "O76": [1.08, 6.67, 9.74], "O77": [-1.21, 4.57, 5.77], "O78": [6.43, 14.06, 6.45], "O80": [7.69, 10.12, 9.29], "O81": [8.15, 13.58, 4.63], "W87": [3.02, 12.3, 12.61], "W88": [1.63, 8.38, 0.59], "W96": [6.34, 9.08, 1.5], "W97": [1.72, 7.07, 8.24], "W99": [3.1, 10.02, 9.86], "W102": [5.38, 12.25, 2.7], "W103": [10.06, 14.41, 7.79], "W104": [0.21, 3.98, 6.44], "As108": [0.19, 10.46, 11.81]}}, {"charge": "−3", "unpaired_electrons": 0, "carriers": "on or beside the defect", "lowest_of_the_charges_tried_at_fermi_levels": "above 3.28 eV", "formation_energy_in_r2scan_ev": 11.33, "correction_included_in_hse06_ev": 0.35, "bonds_of_the_added_As": "O at 1.77, O at 1.81, O at 1.83 Å", "unpaired_electrons_tried_in_either_method": [0, 2], "starts": {"HSE06": 1, "r²SCAN": 31}, "largest_force_ev_per_angstrom": 0.035, "relaxed_positions_of_atoms_that_moved_over_0.15_angstrom": {"O1": [3.24, 6.4, 3.56], "O2": [8.0, 8.63, 1.21], "O3": [9.58, 2.66, 4.15], "O4": [0.62, 2.19, 6.09], "O5": [6.38, 2.55, -1.21], "O6": [10.76, 13.98, 4.16], "O7": [8.4, 14.11, 0.01], "O8": [5.8, 5.27, 11.14], "O9": [0.78, 9.49, 4.5], "O10": [8.11, 1.24, 1.99], "O11": [3.48, 6.16, 8.31], "O12": [8.55, 11.1, 5.51], "O16": [5.21, 1.66, 8.09], "O17": [5.68, 9.69, 0.04], "O19": [3.8, 8.8, 10.87], "O20": [3.77, 11.01, 3.61], "O21": [5.87, 5.19, 3.01], "O22": [-0.25, 12.56, 11.0], "O24": [1.71, 2.16, 2.8], "O25": [0.33, 7.15, 1.13], "O27": [1.36, 9.92, 10.47], "O30": [5.95, 12.02, 4.68], "O31": [4.58, 11.92, 1.12], "O32": [6.59, 11.58, 7.29], "O35": [3.86, 3.92, 9.52], "O36": [6.32, 10.51, 2.65], "O37": [5.75, 4.51, 7.63], "O38": [3.07, 1.11, 5.2], "O41": [1.48, 4.39, 4.82], "O45": [10.12, 2.03, 6.88], "O46": [4.65, 12.69, 12.93], "O50": [4.08, 4.36, 1.62], "O52": [2.54, 8.65, 8.52], "O53": [7.23, 11.98, 13.61], "O54": [3.27, 11.5, 11.0], "O55": [2.15, 13.66, 12.25], "O56": [1.28, 11.09, 12.74], "O60": [1.27, 11.8, 2.61], "O61": [0.67, 9.71, 0.27], "O62": [7.75, 1.2, 8.5], "O63": [6.26, 11.82, 11.01], "O64": [8.06, 1.26, 5.7], "O67": [6.8, -0.07, 11.12], "O68": [9.04, 12.87, 7.24], "O69": [6.65, 13.16, 2.28], "O70": [5.49, 7.71, 2.31], "O71": [1.31, 5.26, 7.23], "O72": [2.25, 8.11, -0.98], "O73": [3.57, 6.6, 13.65], "O75": [3.14, 7.0, 1.07], "O76": [1.13, 6.61, 9.71], "O77": [-1.16, 4.55, 5.61], "O78": [6.46, 14.1, 6.44], "O79": [-0.5, 3.3, 7.94], "O80": [7.6, 10.11, 9.33], "O81": [8.16, 13.54, 4.58], "W87": [2.78, 12.16, 12.68], "W88": [1.53, 8.3, 0.79], "W91": [6.05, 0.77, 9.67], "W95": [0.02, 8.25, 5.58], "W96": [6.4, 9.09, 1.52], "W97": [1.77, 7.04, 8.21], "W98": [6.42, 12.95, 12.51], "W99": [3.09, 9.96, 9.89], "W102": [5.33, 12.22, 2.73], "W103": [10.08, 14.5, 7.8], "W104": [0.28, 4.0, 6.29], "W106": [4.61, 6.12, 1.54], "As108": [0.06, 10.19, 11.74]}}]}